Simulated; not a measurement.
{"series": "ZrO2 with 2n Al on cation sites and n anion vacancies, in a cell of 32 formula units, with the dopants in quasi-random arrangement 2, stress-free", "what_changes": "the number n", "about": "These values are gathered from the members' own records, and the series may have further members that aren't given here. A pair of members is compared in the methods that have both. The methods disagree on it if two put it in opposite orders, each by more than any stated margin, and it's otherwise too close to tell if one is within that margin. Signs are counted likewise. A percentage is null where the mean size is within the margin. Agreement between methods doesn't show that they're right.", "quantities": [{"quantity": "the monoclinic (P2₁/c) phase's energy over the polar phase's, in meV per formula unit", "methods_and_checks": ["DFT, from structures that the learned potential PET-MAD proposed. Each semilocal functional has its own relaxations, and any other method is a single point on those of r²SCAN+rVV10. The nearest checks against measurements follow, for r²SCAN+rVV10. The tetragonal phase's energy over the monoclinic's at 0 K, against the heats of that change in hot HfO2 and ZrO2: 28% too high on 2 values (mark 30%); the change is 98% off. This missed our marks. Whether the dopants with which one lab found a high remanent polarisation (Y, La, Sr, Ba, Nd, Sm and Er) favour polar over monoclinic HfO2, at 6.25%, more than those with a low one (Al, Ga, In, Mg, Co and Ni): 42 of 42 pairs go the right way. This met our marks. The order within either group wasn't tested. Which way HfO2's phases move with more Y, Sr, Ba, Mg or Ce, against experiment: 5 of 6 go the right way. This met our marks. The wrong one is Mg's."], "members": [{"member": "n = 0 (Zr32O64)", "r²SCAN+rVV10": -34.2, "r²SCAN": -50.4, "PBEsol": -52.7, "LDA": -39.5, "HSE06": -62.7, "RPA@r²SCAN": -39.3}, {"member": "n = 1 (Zr30Al2O63)", "r²SCAN+rVV10": -32.2, "r²SCAN": -45.1, "PBEsol": -49.2, "LDA": -38.4, "HSE06": -56.0}, {"member": "n = 2 (Zr28Al4O62)", "r²SCAN": -41.0, "PBEsol": -43.6, "LDA": -30.9, "HSE06": -53.0}]}, {"quantity": "the tetragonal (P4₂/nmc) phase's energy over the polar phase's, in meV per formula unit", "methods_and_checks": ["DFT, from structures that the learned potential PET-MAD proposed. Each semilocal functional has its own relaxations, and any other method is a single point on those of r²SCAN+rVV10. The nearest checks against measurements follow, for r²SCAN+rVV10. The tetragonal phase's energy over the monoclinic's at 0 K, against the heats of that change in hot HfO2 and ZrO2: 28% too high on 2 values (mark 30%); the change is 98% off. This missed our marks. Whether the dopants with which one lab found a high remanent polarisation (Y, La, Sr, Ba, Nd, Sm and Er) favour polar over monoclinic HfO2, at 6.25%, more than those with a low one (Al, Ga, In, Mg, Co and Ni): 42 of 42 pairs go the right way. This met our marks. The order within either group wasn't tested. Which way HfO2's phases move with more Y, Sr, Ba, Mg or Ce, against experiment: 5 of 6 go the right way. This met our marks. The wrong one is Mg's."], "members": [{"member": "n = 0 (Zr32O64)", "r²SCAN+rVV10": 26.8, "r²SCAN": 30.4, "PBEsol": 26.0, "LDA": 10.1, "HSE06": 31.7, "RPA@r²SCAN": 24.3}, {"member": "n = 1 (Zr30Al2O63)", "note": "Its own record lists a doubt. Of the Hf and Zr that could have eight bonds in the tetragonal cell, fewer keep them in r²SCAN (50%), PBEsol (50%) and LDA (61%) than in r²SCAN+rVV10 (95%). So that cell has distorted there, and part of the difference between the functionals is one of structure.", "r²SCAN+rVV10": 0.6, "PBEsol": -7.9, "LDA": -15.1, "HSE06": 1.7}, {"member": "n = 2 (Zr28Al4O62)", "r²SCAN": -32.7, "PBEsol": -27.1, "LDA": -36.3, "HSE06": -33.8}]}, {"quantity": "the polar phase's gap, in eV", "methods_and_checks": ["DFT, from structures that the learned potential PET-MAD proposed. Each semilocal functional has its own relaxations, and any other method is a single point on those of r²SCAN+rVV10. The gap counts a defect's level. The nearest checks against measurements follow. The HSE06 gap, against a film of Hf0.5Zr0.5O2: 6% too high on 1 value (mark 10%). This met our marks."], "members": [{"member": "n = 0 (Zr32O64)", "r²SCAN+rVV10": 4.4, "r²SCAN": 4.4, "PBEsol": 3.87, "LDA": 3.9, "HSE06": 5.52, "G₀W₀@r²SCAN": 5.76}, {"member": "n = 1 (Zr30Al2O63)", "r²SCAN+rVV10": 4.2, "r²SCAN": 4.26, "PBEsol": 3.71, "LDA": 3.68, "HSE06": 5.34}, {"member": "n = 2 (Zr28Al4O62)", "r²SCAN+rVV10": 3.72, "r²SCAN": 3.74, "PBEsol": 3.28, "LDA": 3.26, "HSE06": 4.85}], "agreement": {"margin": 0.03, "all methods": {"on_each_member's_sign": {"agree": 3, "disagree": 0}, "on_each_pair's_order": {"agree": 3, "disagree": 0}}, "r²SCAN against r²SCAN+rVV10": {"on_each_member's_sign": {"agree": 3, "disagree": 0}, "on_each_pair's_order": {"agree": 3, "disagree": 0}, "mean_difference": 0.0267, "mean_absolute_difference_as_percent_of_the_mean_size": 0.6, "mean_absolute_difference_in_changes_between_members_as_percent_of_their_mean_size": 8.8}, "PBEsol against r²SCAN+rVV10": {"on_each_member's_sign": {"agree": 3, "disagree": 0}, "on_each_pair's_order": {"agree": 3, "disagree": 0}, "mean_difference": -0.487, "mean_absolute_difference_as_percent_of_the_mean_size": 11.9, "mean_absolute_difference_in_changes_between_members_as_percent_of_their_mean_size": 13.2}, "LDA against r²SCAN+rVV10": {"on_each_member's_sign": {"agree": 3, "disagree": 0}, "on_each_pair's_order": {"agree": 3, "disagree": 0}, "mean_difference": -0.493, "mean_absolute_difference_as_percent_of_the_mean_size": 12.0, "mean_absolute_difference_in_changes_between_members_as_percent_of_their_mean_size": 8.8}, "HSE06 against r²SCAN+rVV10": {"on_each_member's_sign": {"agree": 3, "disagree": 0}, "on_each_pair's_order": {"agree": 3, "disagree": 0}, "mean_difference": 1.13, "mean_absolute_difference_as_percent_of_the_mean_size": 27.5, "mean_absolute_difference_in_changes_between_members_as_percent_of_their_mean_size": 2.9}}}, {"quantity": "the barrier to uniform reversal by the tetragonal structure, in meV per formula unit", "methods_and_checks": ["DFT, from structures that the learned potential PET-MAD proposed. Each semilocal functional has its own relaxations, and any other method is a single point on those of r²SCAN+rVV10. A barrier is its top over the starting state, so it leaves out the larger climb from any lower structure on the way. Barriers have no measured values. The nearest checks against measurements follow, for r²SCAN+rVV10. The steepest slope of a uniform reversal's energy against its polarisation, on the route where it's least, against the coercive fields along c of (111) HfO2 films with Ce, Y or Zr: 7.7 times as large on 5 values (mark 50%). This missed our marks. Films switch by nuclei and moving walls."], "members": [{"member": "n = 0 (Zr32O64)", "r²SCAN+rVV10": 42.2, "r²SCAN": 40.8, "PBEsol": 41.5, "LDA": 39.0, "HSE06": 41.1, "RPA@r²SCAN": 45.6}, {"member": "n = 1 (Zr30Al2O63)", "note": "Its own record lists a doubt. In r²SCAN the band by the tetragonal structure settled on another way than in r²SCAN+rVV10, so its top (22.7 meV per formula unit) isn't counted as this route's barrier. In PBEsol the band by the tetragonal structure doubles back, so its top (22.5 meV per formula unit) isn't counted as this route's barrier. In LDA the band by the tetragonal structure doubles back, so its top (19.3 meV per formula unit) isn't counted as this route's barrier.", "HSE06": 23.6}, {"member": "n = 2 (Zr28Al4O62)", "note": "No value, as the reversed state relaxed to a structure nearer to the tetragonal phase."}]}, {"quantity": "the barrier to uniform reversal across the cation planes, in meV per formula unit", "methods_and_checks": ["DFT, from structures that the learned potential PET-MAD proposed. Each semilocal functional has its own relaxations, and any other method is a single point on those of r²SCAN+rVV10. A barrier is its top over the starting state, so it leaves out the larger climb from any lower structure on the way. Barriers have no measured values. The nearest checks against measurements follow, for r²SCAN+rVV10. The steepest slope of a uniform reversal's energy against its polarisation, on the route where it's least, against the coercive fields along c of (111) HfO2 films with Ce, Y or Zr: 7.7 times as large on 5 values (mark 50%). This missed our marks. Films switch by nuclei and moving walls."], "members": [{"member": "n = 0 (Zr32O64)", "r²SCAN+rVV10": 129.1, "r²SCAN": 142.4, "PBEsol": 134.8, "LDA": 130.7, "HSE06": 163.8, "RPA@r²SCAN": 144.0}, {"member": "n = 1 (Zr30Al2O63)", "r²SCAN+rVV10": 134.6, "r²SCAN": 153.3, "PBEsol": 136.6, "LDA": 126.4, "HSE06": 175.4}, {"member": "n = 2 (Zr28Al4O62)", "note": "Its own record lists a doubt. On the route across the cation planes, in r²SCAN+rVV10, r²SCAN, PBEsol and LDA, an atom ends on another site than its own, as when it fills a vacancy. That hop is part of the route's energies and of the charge that it moves.", "r²SCAN+rVV10": 153.5, "r²SCAN": 158.1, "PBEsol": 147.7, "LDA": 149.4, "HSE06": 180.2}], "agreement": {"margin": 2.0, "all methods": {"on_each_member's_sign": {"agree": 3, "disagree": 0}, "on_each_pair's_order": {"agree": 2, "disagree": 1}}, "r²SCAN against r²SCAN+rVV10": {"on_each_member's_sign": {"agree": 3, "disagree": 0}, "on_each_pair's_order": {"agree": 3, "disagree": 0}, "mean_difference": 12.2, "mean_absolute_difference_as_percent_of_the_mean_size": 8.8, "mean_absolute_difference_in_changes_between_members_as_percent_of_their_mean_size": 57.8}, "PBEsol against r²SCAN+rVV10": {"on_each_member's_sign": {"agree": 3, "disagree": 0}, "on_each_pair's_order": {"agree": 2, "disagree": 0, "too_close_to_tell": 1}, "mean_difference": 0.633, "mean_absolute_difference_as_percent_of_the_mean_size": 3.2, "mean_absolute_difference_in_changes_between_members_as_percent_of_their_mean_size": 47.1}, "LDA against r²SCAN+rVV10": {"on_each_member's_sign": {"agree": 3, "disagree": 0}, "on_each_pair's_order": {"agree": 2, "disagree": 1}, "mean_difference": -3.57, "mean_absolute_difference_as_percent_of_the_mean_size": 3.3, "mean_absolute_difference_in_changes_between_members_as_percent_of_their_mean_size": 40.2}, "HSE06 against r²SCAN+rVV10": {"on_each_member's_sign": {"agree": 3, "disagree": 0}, "on_each_pair's_order": {"agree": 3, "disagree": 0}, "mean_difference": 34.1, "mean_absolute_difference_as_percent_of_the_mean_size": 24.5, "mean_absolute_difference_in_changes_between_members_as_percent_of_their_mean_size": 57.8}}}, {"quantity": "the barrier on the lowest free path found, in meV per formula unit", "methods_and_checks": ["DFT, from structures that the learned potential PET-MAD proposed. Each semilocal functional has its own relaxations, and any other method is a single point on those of r²SCAN+rVV10. A barrier is its top over the starting state, so it leaves out the larger climb from any lower structure on the way. On a free path the rows of atoms needn't reverse in step, so its barrier depends on the cell's size. The main method is r²SCAN+rVV10. The other methods have only the saddle that is highest in the main one. Barriers have no measured values. The nearest checks against measurements follow, for r²SCAN+rVV10. The steepest slope of a uniform reversal's energy against its polarisation, on the route where it's least, against the coercive fields along c of (111) HfO2 films with Ce, Y or Zr: 7.7 times as large on 5 values (mark 50%). This missed our marks. Films switch by nuclei and moving walls."], "members": [{"member": "n = 0 (Zr32O64)", "note": "Its rows are in step at its top.", "r²SCAN+rVV10": 42.2, "r²SCAN": 40.8, "PBEsol": 41.6, "LDA": 38.3, "HSE06": 40.9}, {"member": "n = 1 (Zr30Al2O63)", "r²SCAN+rVV10": 12.5, "r²SCAN": 12.4, "PBEsol": 12.9, "LDA": 10.0, "HSE06": 12.4}, {"member": "n = 2 (Zr28Al4O62)", "note": "Not every route had a reversed state to search towards.", "r²SCAN+rVV10": 36.2, "r²SCAN": 29.9, "PBEsol": 36.5, "LDA": 39.0, "HSE06": 30.9}], "agreement": {"margin": 2.0, "all methods": {"on_each_member's_sign": {"agree": 3, "disagree": 0}, "on_each_pair's_order": {"agree": 2, "disagree": 0, "too_close_to_tell": 1}}, "r²SCAN against r²SCAN+rVV10": {"on_each_member's_sign": {"agree": 3, "disagree": 0}, "on_each_pair's_order": {"agree": 3, "disagree": 0}, "mean_difference": -2.6, "mean_absolute_difference_as_percent_of_the_mean_size": 8.6, "mean_absolute_difference_in_changes_between_members_as_percent_of_their_mean_size": 20.9}, "PBEsol against r²SCAN+rVV10": {"on_each_member's_sign": {"agree": 3, "disagree": 0}, "on_each_pair's_order": {"agree": 3, "disagree": 0}, "mean_difference": 0.0333, "mean_absolute_difference_as_percent_of_the_mean_size": 1.4, "mean_absolute_difference_in_changes_between_members_as_percent_of_their_mean_size": 3.4}, "LDA against r²SCAN+rVV10": {"on_each_member's_sign": {"agree": 3, "disagree": 0}, "on_each_pair's_order": {"agree": 2, "disagree": 0, "too_close_to_tell": 1}, "mean_difference": -1.2, "mean_absolute_difference_as_percent_of_the_mean_size": 10.1, "mean_absolute_difference_in_changes_between_members_as_percent_of_their_mean_size": 22.6}, "HSE06 against r²SCAN+rVV10": {"on_each_member's_sign": {"agree": 3, "disagree": 0}, "on_each_pair's_order": {"agree": 3, "disagree": 0}, "mean_difference": -2.23, "mean_absolute_difference_as_percent_of_the_mean_size": 7.4, "mean_absolute_difference_in_changes_between_members_as_percent_of_their_mean_size": 17.5}}}, {"quantity": "the polarisation that reverses by the tetragonal structure, in μC/cm²", "methods_and_checks": ["DFT, from structures that the learned potential PET-MAD proposed. Each semilocal functional has its own relaxations, and any other method is a single point on those of r²SCAN+rVV10. The nearest checks against measurements follow, for r²SCAN+rVV10. The polarisation by the tetragonal route, against spontaneous ones inferred from Y-doped HfO2 films: 12% off on 3 values (mark 20%). This met our marks. That polarisation, against √3 times the remanent one of (111) HfO2 films with Ce, Y or Zr: 2.1 times as large on 5 values (mark 20%); the changes are 46% off; 2 of 2 go the right way. This missed our marks. A remanent value counts only the part of a film that is polar and switches."], "members": [{"member": "n = 0 (Zr32O64)", "r²SCAN+rVV10": 53.7, "r²SCAN": 51.7, "PBEsol": 54.5, "LDA": 56.4}, {"member": "n = 1 (Zr30Al2O63)", "r²SCAN+rVV10": 44.2, "r²SCAN": 41.3, "PBEsol": 45.2, "LDA": 48.0}, {"member": "n = 2 (Zr28Al4O62)", "note": "No value, as the reversed state relaxed to a structure nearer to the tetragonal phase."}], "agreement": {"margin": 0.3, "all methods": {"on_each_member's_sign": {"agree": 2, "disagree": 0}, "on_each_pair's_order": {"agree": 1, "disagree": 0}}, "r²SCAN against r²SCAN+rVV10": {"on_each_member's_sign": {"agree": 2, "disagree": 0}, "on_each_pair's_order": {"agree": 1, "disagree": 0}, "mean_difference": -2.45, "mean_absolute_difference_as_percent_of_the_mean_size": 5.0, "mean_absolute_difference_in_changes_between_members_as_percent_of_their_mean_size": 9.5}, "PBEsol against r²SCAN+rVV10": {"on_each_member's_sign": {"agree": 2, "disagree": 0}, "on_each_pair's_order": {"agree": 1, "disagree": 0}, "mean_difference": 0.9, "mean_absolute_difference_as_percent_of_the_mean_size": 1.8, "mean_absolute_difference_in_changes_between_members_as_percent_of_their_mean_size": 2.1}, "LDA against r²SCAN+rVV10": {"on_each_member's_sign": {"agree": 2, "disagree": 0}, "on_each_pair's_order": {"agree": 1, "disagree": 0}, "mean_difference": 3.25, "mean_absolute_difference_as_percent_of_the_mean_size": 6.6, "mean_absolute_difference_in_changes_between_members_as_percent_of_their_mean_size": 11.6}}}, {"quantity": "the polarisation that reverses across the cation planes, in μC/cm²", "methods_and_checks": ["DFT, from structures that the learned potential PET-MAD proposed. Each semilocal functional has its own relaxations, and any other method is a single point on those of r²SCAN+rVV10. The nearest checks against measurements follow, for r²SCAN+rVV10. The polarisation by the tetragonal route, against spontaneous ones inferred from Y-doped HfO2 films: 12% off on 3 values (mark 20%). This met our marks. That polarisation, against √3 times the remanent one of (111) HfO2 films with Ce, Y or Zr: 2.1 times as large on 5 values (mark 20%); the changes are 46% off; 2 of 2 go the right way. This missed our marks. A remanent value counts only the part of a film that is polar and switches."], "members": [{"member": "n = 0 (Zr32O64)", "r²SCAN+rVV10": 66.5, "r²SCAN": 67.8, "PBEsol": 66.2, "LDA": 66.1}, {"member": "n = 1 (Zr30Al2O63)", "r²SCAN+rVV10": 75.2, "r²SCAN": 77.0, "PBEsol": 74.8, "LDA": 74.4}, {"member": "n = 2 (Zr28Al4O62)", "note": "Its own record lists a doubt. On the route across the cation planes, in r²SCAN+rVV10, r²SCAN, PBEsol and LDA, an atom ends on another site than its own, as when it fills a vacancy. That hop is part of the route's energies and of the charge that it moves.", "r²SCAN+rVV10": 82.4, "r²SCAN": 83.7, "PBEsol": 81.4, "LDA": 82.5}], "agreement": {"margin": 0.3, "all methods": {"on_each_member's_sign": {"agree": 3, "disagree": 0}, "on_each_pair's_order": {"agree": 3, "disagree": 0}}, "r²SCAN against r²SCAN+rVV10": {"on_each_member's_sign": {"agree": 3, "disagree": 0}, "on_each_pair's_order": {"agree": 3, "disagree": 0}, "mean_difference": 1.47, "mean_absolute_difference_as_percent_of_the_mean_size": 2.0, "mean_absolute_difference_in_changes_between_members_as_percent_of_their_mean_size": 3.1}, "PBEsol against r²SCAN+rVV10": {"on_each_member's_sign": {"agree": 3, "disagree": 0}, "on_each_pair's_order": {"agree": 3, "disagree": 0}, "mean_difference": -0.567, "mean_absolute_difference_as_percent_of_the_mean_size": 0.8, "mean_absolute_difference_in_changes_between_members_as_percent_of_their_mean_size": 4.4}, "LDA against r²SCAN+rVV10": {"on_each_member's_sign": {"agree": 3, "disagree": 0}, "on_each_pair's_order": {"agree": 3, "disagree": 0}, "mean_difference": -0.367, "mean_absolute_difference_as_percent_of_the_mean_size": 0.6, "mean_absolute_difference_in_changes_between_members_as_percent_of_their_mean_size": 5.7}}}]}